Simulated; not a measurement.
{"material": "amorphous SiO₂/largely crystalline HfO₂ with an oxide layer of 75% La and 25% Rb", "family": "dipole layers between amorphous silica and largely crystalline hafnia", "design": {"dopant": "Rb", "codopant": "La", "share": 75}, "added_cations_1e14_per_cm2": {"La": 5.44, "Rb": 1.81}, "method": "Learned potentials made this structure. NEP89 quenched the two films, and PET-MAD relaxed them, and then, with every mass set to 25 u, melted the middle of the stack at 5000 K, held it at 3200 K for 4.5 ps, cooled it to 1400 K in 9 ps and then to 100 K, and relaxed it. r²SCAN at 500 eV (PAW, Γ point, dipole correction) then relaxed it for up to 12 steps, towards 0.12 eV/Å. Atoms tagged 0 stayed where the potentials put them, and those tagged 2 moved as one body. The undoped stacks' and crystalline oxides' values were calculated beforehand in the DFT code, with the same PAW files. A threshold shift is the vacuum step of a blank, which is the same stack with a layer of HfO₂, less this stack's.", "check_against_measurements": "This method missed its check: for six elements, differences between mean shifts were 0.32 V off, where 0.25 was allowed and predicting no change gives 0.44. That supports a large change's direction, and not its size. The other quantities are unchecked. No measured shift was compared for Rb.", "limits": "There is no silicon channel, gate metal or fixed charge, and the layer was put at the interface by hand. The potentials have no explicit long-range electrostatics. PET-MAD's energies favour large dipoles more than r²SCAN's do, so it probably exaggerates differences between layers. The slab's free faces can set its gap. The melt's height is fixed by an assumed volume for each oxide, which the added thickness mostly repeats.", "note": "This is one small glass. Its step scatters from glass to glass by 0.6 to 1.2 V, depending on the layer, so only the mean of many is a prediction. A state's shares are as the DFT code divides it among the atoms, and another division would give other shares.", "zero_of_the_shifts": "The blank only adds HfO₂ to HfO₂, which should shift nothing, yet its vacuum step lies 0.26 ± 0.05 V from that of the stack with no layer, for an unknown cause. So the zero of these shifts is unsure by about that much, and those from the blank were mostly more negative than the measured ones.", "threshold_shift_of_all_cells_V": {"mean": -1.153, "standard_error": 0.085, "cells": 126, "mean_from_the_stack_with_no_layer": -0.885}, "r2SCAN": {"vacuum_step_hafnia_less_silica_eV": 0.299, "slab_gap_eV": 3.454, "highest_filled_state_shares": {"O": 0.94, "Si": 0.0, "Hf": 0.05, "Rb": 0.0, "La": 0.01}, "lowest_empty_state_shares": {"O": 0.6, "Si": 0.32, "Hf": 0.0, "Rb": 0.02, "La": 0.06}, "threshold_shift_V": -1.888, "largest_force_left_eV_per_angstrom": 0.092, "dopants": {"La": {"effective_coordination_number": 5.66, "oxygen_bond_angstrom": 2.45, "share_of_its_oxygens_on_Si": 0.43, "share_of_its_oxygens_on_Hf": 0.61}, "Rb": {"effective_coordination_number": 6.21, "oxygen_bond_angstrom": 2.971, "share_of_its_oxygens_on_Si": 0.75, "share_of_its_oxygens_on_Hf": 0.25}}, "Si_O_Si_bridges": 43, "oxygens_on_one_Si": 10, "O_O_bonds": 0}, "structure_from_the_learned_potentials": {"cell_angstrom": [10.5, 10.5, 29.0], "elements": "O Si O O Si O O O O O O O Si Si O O Si Si O O Si O O O O O O Si Si O Si Si O Si Si Si O Si O O O Si Si O O O O O Si Si O O Si Si O O O O O O Si O O O O Si O O O O Si O O O O Hf O O Hf O O O O O O O Hf O O O O O O Hf O O O O Hf O O O Hf Hf O O Hf Hf O O O O O O O O Hf O Hf O Hf Hf O Hf O Hf O Hf O Hf Hf O Hf O O Hf O Hf Hf O O Hf O Hf O Rb O O O O La La O O La O O La Rb La O La", "tags": "111010100010011100000100100111111011000101011111000100100001010010110010122222112211112221212122112212111122211111121222122221212111212122211211111111111111111111", "positions_angstrom": [[2.11, 3.796, 10.207], [0.387, 7.498, 13.772], [9.913, 2.483, 11.154], [10.174, 3.996, 5.02], [7.276, 10.282, 12.987], [6.128, 1.006, 5.498], [5.758, 1.293, 10.07], [4.032, 7.667, 8.121], [0.287, 7.834, 7.336], [8.171, 8.088, 7.685], [3.589, 1.31, 11.692], [9.475, 1.37, 5.411], [5.433, 10.312, 6.392], [3.518, 3.677, 9.273], [10.026, 8.567, 9.68], [7.865, 1.125, 12.002], [9.619, 8.668, 8.085], [2.504, 10.096, 6.653], [2.319, 4.42, 5.398], [2.261, 8.677, 5.851], [0.765, 8.012, 5.791], [6.791, 6.35, 9.716], [1.303, 0.606, 6.28], [10.314, 9.224, 5.18], [6.501, 7.228, 14.379], [5.412, 8.695, 6.074], [7.575, 3.194, 5.322], [0.257, 4.504, 13.794], [4.173, 0.99, 10.257], [4.822, 4.42, 10.106], [6.207, 7.466, 12.809], [8.232, 2.259, 10.839], [10.194, 4.406, 9.624], [4.936, 7.294, 6.817], [6.333, 5.06, 10.64], [0.532, 3.751, 10.792], [6.409, 2.52, 7.624], [6.594, 1.3, 8.685], [6.242, 6.45, 7.264], [3.605, 2.049, 9.123], [8.523, 5.543, 8.244], [0.7, 8.556, 10.861], [10.264, 0.127, 6.064], [8.073, 1.547, 9.373], [0.549, 4.592, 12.145], [1.345, 8.77, 14.16], [6.236, 5.904, 12.061], [0.963, 9.992, 11.556], [9.132, 2.937, 5.728], [0.816, 5.0, 5.652], [6.099, 10.469, 7.875], [2.153, 8.031, 10.15], [6.217, 2.586, 5.999], [9.75, 4.507, 8.117], [1.104, 5.969, 14.211], [9.269, 3.171, 7.332], [0.504, 5.069, 7.25], [4.152, 6.164, 5.94], [0.719, 6.55, 5.088], [4.098, 9.804, 10.104], [3.755, 4.588, 6.171], [0.956, 3.069, 14.146], [2.544, 9.824, 8.246], [3.454, 4.271, 7.735], [0.362, 7.509, 12.089], [7.463, 6.754, 8.257], [7.363, 3.72, 10.849], [8.464, 10.445, 14.116], [3.888, 0.28, 6.251], [4.923, 3.544, 5.672], [3.26, 8.727, 9.162], [9.679, 10.195, 7.527], [3.582, 5.738, 18.062], [2.842, 2.374, 21.96], [0.116, 2.366, 22.155], [4.246, 7.616, 22.45], [2.874, 0.618, 23.911], [8.126, 0.618, 23.912], [0.08, 3.87, 18.401], [3.214, 0.141, 15.042], [0.11, 5.863, 22.159], [8.12, 4.117, 23.926], [4.285, 2.709, 18.158], [9.449, 3.979, 20.296], [9.445, 0.637, 20.383], [9.541, 7.556, 14.598], [9.493, 4.113, 22.451], [2.87, 4.115, 23.921], [0.436, 0.611, 23.97], [9.249, 5.447, 18.071], [2.834, 5.86, 21.963], [3.173, 10.13, 17.681], [8.084, 5.861, 21.965], [8.269, 5.634, 19.808], [8.093, 2.377, 21.965], [0.117, 9.361, 22.152], [0.284, 9.325, 17.48], [3.98, 7.57, 20.379], [1.584, 2.366, 23.543], [8.123, 7.614, 23.916], [9.061, 7.583, 20.15], [5.682, 7.621, 23.98], [2.624, 5.782, 16.26], [1.864, 9.51, 16.176], [1.113, 4.616, 16.804], [1.519, 4.386, 19.777], [4.246, 4.117, 22.45], [6.835, 2.369, 23.547], [5.363, 9.365, 22.159], [6.634, 1.213, 19.413], [1.531, 7.765, 19.522], [5.266, 9.308, 18.87], [6.524, 6.449, 19.169], [7.082, 8.105, 16.975], [6.178, 0.466, 16.622], [0.432, 7.614, 23.975], [5.453, 4.638, 18.464], [5.686, 0.617, 23.973], [9.498, 7.612, 22.448], [5.679, 4.117, 23.979], [7.003, 8.421, 18.907], [4.252, 0.619, 22.447], [2.871, 7.614, 23.918], [6.83, 5.866, 23.551], [5.367, 2.37, 22.158], [8.242, 2.18, 19.833], [5.36, 5.869, 22.164], [3.059, 9.363, 19.708], [2.841, 9.364, 21.962], [2.648, 6.108, 19.886], [10.328, 9.3, 19.497], [1.547, 2.35, 18.248], [1.583, 9.361, 23.543], [1.406, 10.397, 19.863], [8.093, 9.364, 21.963], [2.853, 2.633, 19.763], [0.429, 4.113, 23.977], [9.503, 0.613, 22.445], [6.833, 9.366, 23.545], [3.908, 0.796, 20.17], [6.31, 4.756, 16.763], [1.579, 5.861, 23.547], [6.994, 3.955, 19.558], [5.145, 0.796, 18.294], [9.252, 4.587, 14.296], [6.095, 2.832, 14.669], [8.49, 9.689, 18.591], [3.5, 4.378, 15.318], [4.664, 7.937, 12.683], [5.813, 0.016, 13.602], [5.325, 8.99, 15.715], [8.907, 0.198, 16.639], [9.216, 2.36, 18.03], [0.554, 0.632, 15.529], [3.401, 9.83, 12.842], [7.209, 8.748, 12.298], [3.008, 7.772, 16.014], [10.496, 0.835, 13.293], [3.322, 5.464, 12.473], [2.318, 2.402, 16.035], [4.062, 4.243, 20.283], [8.132, 6.11, 15.836]]}, "structure_after_r2SCAN": {"cell_angstrom": [10.5, 10.5, 29.0], "elements": "O Si O O Si O O O O O O O Si Si O O Si Si O O Si O O O O O O Si Si O Si Si O Si Si Si O Si O O O Si Si O O O O O Si Si O O Si Si O O O O O O Si O O O O Si O O O O Si O O O O Hf O O Hf O O O O O O O Hf O O O O O O Hf O O O O Hf O O O Hf Hf O O Hf Hf O O O O O O O O Hf O Hf O Hf Hf O Hf O Hf O Hf O Hf Hf O Hf O O Hf O Hf Hf O O Hf O Hf O Rb O O O O La La O O La O O La Rb La O La", "tags": "111010100010011100000100100111111011000101011111000100100001010010110010122222112211112221212122112212111122211111121222122221212111212122211211111111111111111111", "positions_angstrom": [[2.157, 3.696, 10.111], [0.48, 7.326, 13.614], [9.995, 2.389, 10.995], [10.174, 3.996, 5.02], [7.375, 10.086, 12.774], [6.128, 1.006, 5.498], [5.792, 1.289, 10.083], [4.032, 7.667, 8.121], [0.287, 7.834, 7.336], [8.171, 8.088, 7.685], [3.567, 1.249, 11.628], [9.475, 1.37, 5.411], [5.433, 10.312, 6.392], [3.573, 3.601, 9.224], [10.019, 8.533, 9.659], [7.956, 1.01, 11.856], [9.619, 8.668, 8.085], [2.504, 10.096, 6.653], [2.319, 4.42, 5.398], [2.261, 8.677, 5.851], [0.765, 8.012, 5.791], [6.781, 6.308, 9.689], [1.303, 0.606, 6.28], [10.314, 9.224, 5.18], [6.549, 7.144, 14.176], [5.412, 8.695, 6.074], [7.575, 3.194, 5.322], [0.381, 4.348, 13.67], [4.203, 0.959, 10.219], [4.895, 4.308, 10.033], [6.291, 7.326, 12.597], [8.32, 2.159, 10.73], [10.233, 4.415, 9.602], [4.936, 7.294, 6.817], [6.408, 4.945, 10.559], [0.594, 3.672, 10.697], [6.409, 2.52, 7.624], [6.594, 1.3, 8.685], [6.242, 6.45, 7.264], [3.677, 1.98, 9.031], [8.523, 5.543, 8.244], [0.729, 8.458, 10.789], [10.264, 0.127, 6.064], [8.113, 1.461, 9.268], [0.624, 4.509, 12.034], [1.492, 8.555, 13.957], [6.364, 5.707, 12.003], [1.03, 9.887, 11.457], [9.132, 2.937, 5.728], [0.816, 5.0, 5.652], [6.099, 10.469, 7.875], [2.177, 7.965, 10.079], [6.217, 2.586, 5.999], [9.75, 4.507, 8.117], [1.207, 5.816, 14.072], [9.269, 3.171, 7.332], [0.504, 5.069, 7.25], [4.152, 6.164, 5.94], [0.719, 6.55, 5.088], [4.163, 9.775, 10.034], [3.755, 4.588, 6.171], [1.112, 2.919, 13.929], [2.544, 9.824, 8.246], [3.454, 4.271, 7.735], [0.39, 7.358, 11.943], [7.463, 6.754, 8.257], [7.453, 3.617, 10.712], [8.561, 10.236, 13.888], [3.888, 0.28, 6.251], [4.923, 3.544, 5.672], [3.271, 8.715, 9.14], [9.679, 10.195, 7.527], [3.844, 5.486, 17.709], [3.115, 2.086, 21.573], [0.39, 2.078, 21.768], [4.52, 7.327, 22.064], [3.148, 0.329, 23.524], [8.399, 0.33, 23.525], [0.314, 3.587, 18.037], [3.325, 0.004, 14.762], [0.383, 5.574, 21.772], [8.393, 3.829, 23.539], [4.507, 2.459, 17.794], [9.715, 3.706, 19.909], [9.739, 0.396, 20.006], [9.632, 7.41, 14.42], [9.766, 3.825, 22.064], [3.143, 3.826, 23.534], [0.709, 0.323, 23.583], [9.483, 5.172, 17.696], [3.107, 5.572, 21.576], [3.414, 9.92, 17.328], [8.357, 5.572, 21.578], [8.527, 5.357, 19.438], [8.366, 2.088, 21.578], [0.39, 9.073, 21.765], [0.472, 9.047, 17.183], [4.272, 7.275, 19.985], [1.857, 2.077, 23.156], [8.396, 7.325, 23.529], [9.369, 7.269, 19.816], [5.955, 7.332, 23.593], [2.831, 5.59, 15.946], [2.021, 9.322, 15.921], [1.372, 4.374, 16.488], [1.78, 4.106, 19.405], [4.519, 3.829, 22.063], [7.108, 2.08, 23.16], [5.636, 9.077, 21.772], [6.906, 0.886, 19.097], [1.803, 7.49, 19.157], [5.474, 9.046, 18.432], [6.79, 6.172, 18.778], [7.33, 7.939, 16.705], [6.403, 0.298, 16.306], [0.705, 7.326, 23.588], [5.686, 4.375, 18.139], [5.959, 0.329, 23.586], [9.771, 7.323, 22.061], [5.952, 3.829, 23.592], [7.209, 8.168, 18.642], [4.525, 0.33, 22.06], [3.144, 7.325, 23.531], [7.103, 5.578, 23.164], [5.64, 2.081, 21.771], [8.491, 1.914, 19.468], [5.633, 5.58, 21.777], [3.314, 9.082, 19.343], [3.114, 9.076, 21.575], [2.898, 5.839, 19.524], [10.572, 9.04, 19.2], [1.774, 2.07, 17.891], [1.856, 9.073, 23.156], [1.682, 10.13, 19.497], [8.366, 9.076, 21.576], [3.076, 2.362, 19.402], [0.702, 3.824, 23.59], [9.776, 0.325, 22.058], [7.106, 9.077, 23.158], [4.177, 0.519, 19.809], [6.494, 4.459, 16.415], [1.852, 5.573, 23.16], [7.243, 3.673, 19.196], [5.39, 0.587, 17.992], [9.372, 4.367, 14.146], [6.229, 2.616, 14.357], [8.704, 9.399, 18.362], [3.705, 4.229, 14.958], [4.761, 7.751, 12.315], [5.897, -0.196, 13.345], [5.445, 8.795, 15.583], [9.024, -0.116, 16.375], [9.436, 2.086, 17.662], [0.692, 0.435, 15.281], [3.495, 9.629, 12.658], [7.326, 8.569, 12.052], [3.196, 7.591, 15.728], [10.575, 0.741, 13.137], [3.415, 5.31, 12.332], [2.589, 2.198, 15.718], [4.318, 3.958, 19.907], [8.23, 5.911, 15.606]]}, "run_times": ["melt and quench of 2 cells with the learned potential PET-MAD, 64 runs (162 atoms): 1,971 to 5,144 s each on 4 vCPUs (AMD EPYC, Intel Xeon).", "r²SCAN relaxation, 126 runs (162 atoms): 99 to 1,410 s each on 16 vCPUs (AMD EPYC, Intel Xeon).", "HSE06 single point, 4 runs (162 atoms): 381 to 1,614 s each on 16 vCPUs (AMD EPYC, Intel Xeon)."]}